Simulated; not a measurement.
{"formula": "Ag2ZnSnCl6", "space_group": "R3", "property": "Bader charges", "method": {"name": "r²SCAN, with Bader's analysis of the density", "program": "our DFT code", "known_error": "In our tests on over 100 crystals, our DFT code's and VASP's mean charges of an element differed by 0.01 e in the median, and by about 0.3 e at most, in perchlorates, where our DFT code's match a calculation with all the electrons."}, "notes": ["A Bader charge is not an oxidation state: in a salt it's usually smaller, and in an alloy it also counts how the atoms share the space.", "Our own script averages the atoms' charges, and gives any maximum of the density on a bond between two like atoms of a non-metal or metalloid to those atoms.", "The values leave out spin–orbit coupling.", "The remaining notes are on the crystal's structure and ground state.", "r²SCAN puts Cu's and Ag's filled d levels too high, so such a compound's gap is typically 1 to 2 eV too narrow, and can close."], "structure": {"cell": {"a": 6.77, "c": 18.294}, "sites": [["Ag", "3a", 0, 0, 0], ["Ag", "3a", 0, 0, 0.4845], ["Zn", "3a", 0, 0, 0.6924], ["Sn", "3a", 0, 0, 0.1976], ["Cl", "9b", 0.0196, 0.37, 0.4281], ["Cl", "9b", 0.0432, 0.6693, 0.2718]], "relaxed_in": "r²SCAN", "starting_structure": "a calculated one from the Alexandria database"}, "values": {"mean_charges_e": {"Ag": 0.63, "Zn": 1.24, "Sn": 1.36, "Cl": -0.64}, "mean_basin_volumes_Å3": {"Ag": 20.4, "Zn": 10.6, "Sn": 22.2, "Cl": 27.9}}, "ground_state": {"method": "r²SCAN", "program": "our DFT code", "energy_above_hull_meV_per_atom": 53, "magnetic_order": "none"}, "run_times": {"this_property": ["Our DFT code, r²SCAN single point with Bader charges (10 atoms, 196 k-points): 25 s on 4 vCPUs (Intel Xeon)."]}}